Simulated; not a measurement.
{"formula": "CuBeGaSe3", "space_group": "Cm", "property": "Seebeck coefficient against doping and temperature", "of": {"carriers": "holes"}, "method": {"name": "Boltzmann equation at a constant relaxation time, on r²SCAN's bands with spin–orbit coupling", "program": "The DFT code and BoltzTraP2 26.3.1"}, "notes": ["BoltzTraP2 interpolated the bands from 414 k-points that symmetry leaves distinct, and misses further points near the edges by about 1 meV.", "Each mass is that of one parabolic band with as many holes and the same conductivity or Seebeck coefficient. Those are of the holes alone, and count the undoped crystal's own among them.", "While one sign of carrier conducts, the coefficient depends on how the relaxation time changes with energy, and not on its length. The second set of values has scattering in proportion to the density of states, which in doped crystals missed measurements by more, nearly always falling short, and sometimes had the wrong sign.", "The highest power factor is sought among the dopings of 10¹⁷ to 10²¹ per cm³ that give the coefficient the carriers' own sign, and leave the Fermi level within 0.5 eV of the gap.", "Doping only moves the Fermi level in the static crystal's bands, which is crude at 10²¹ per cm³. Phonon drag and polarons are left out, and whether the crystal can be so doped or so heated isn't calculated.", "The remaining notes are on the crystal's structure and ground state.", "r²SCAN puts Cu's and Ag's filled d levels too high, so such a compound's gap is typically 0.6 to 1.1 eV too narrow, and can close."], "caution": "Some of these results are doubtful; see the notes after them.", "structure": {"cell": {"a": 12.736, "b": 3.841, "c": 5.482, "beta": 115.42}, "sites": [["Cu", "2a", 0, 0, 0], ["Be", "2a", 0.3395, 0, 0.3417], ["Ga", "2a", 0.6694, 0, 0.6829], ["Se", "2a", 0.1771, 0, 0.4139], ["Se", "2a", 0.4933, 0, 0.7338], ["Se", "2a", 0.8373, 0, 0.1153]], "relaxed_in": "r²SCAN", "starting_structure": "a calculated one, made by putting other elements into a structure from the Materials Project or the Crystallography Open Database and relaxing it with the learned potential PET-OMat"}, "values": {"net_doping_per_cm3": [1e+18, 1e+19, 1e+20, 1e+21], "seebeck_coefficient_microvolt_per_K": {"300 K": [579, 381, 184, 33], "600 K": [640, 442, 244, 67], "900 K": [608, 478, 281, 96]}, "seebeck_coefficient_with_scattering_by_density_of_states_microvolt_per_K": {"300 K": [566, 368, 172, 14], "600 K": [621, 423, 224, 35], "900 K": [130, 445, 254, 60]}, "seebeck_coefficient_by_axis_microvolt_per_K": {"best conducting": {"300 K": [579, 381, 184, 34], "600 K": [641, 442, 245, 69], "900 K": [637, 480, 283, 99]}, "second": {"300 K": [578, 380, 182, 28], "600 K": [635, 437, 239, 52], "900 K": [547, 467, 270, 76]}, "third": {"300 K": [618, 419, 220, 41], "600 K": [674, 477, 277, 91], "900 K": [-112, 517, 338, 178]}}, "conductivity_over_relaxation_time_1e18_per_ohm_m_s": {"300 K": [0.038, 0.38, 3.8, 29], "600 K": [0.035, 0.35, 3.4, 27], "900 K": [0.033, 0.31, 3.0, 24]}, "conductivity_over_relaxation_time_by_axis_1e18_per_ohm_m_s": {"best conducting": {"300 K": [0.095, 0.95, 9.4, 72], "600 K": [0.087, 0.87, 8.5, 68], "900 K": [0.081, 0.77, 7.6, 62]}, "second": {"300 K": [0.019, 0.19, 1.9, 14], "600 K": [0.017, 0.17, 1.7, 12], "900 K": [0.016, 0.15, 1.4, 11]}, "third": {"300 K": [0.00065, 0.0066, 0.071, 0.92], "600 K": [0.0008, 0.008, 0.082, 0.87], "900 K": [0.0018, 0.0087, 0.087, 0.93]}}, "undoped_seebeck_coefficient_microvolt_per_K": {"600 K": -495, "900 K": -341}, "undoped_seebeck_coefficient_with_scattering_by_density_of_states_microvolt_per_K": {"600 K": -819, "900 K": -540}, "undoped_seebeck_coefficient_by_axis_microvolt_per_K": {"best conducting": {"600 K": -234, "900 K": -175}, "second": {"600 K": -732, "900 K": -524}, "third": {"600 K": -868, "900 K": -616}}, "undoped_conductivity_over_relaxation_time_1e18_per_ohm_m_s": {"600 K": 0.00031, "900 K": 0.016}, "undoped_conductivity_over_relaxation_time_by_axis_1e18_per_ohm_m_s": {"best conducting": {"600 K": 0.00049, "900 K": 0.027}, "second": {"600 K": 0.00027, "900 K": 0.013}, "third": {"600 K": 0.00017, "900 K": 0.0075}}, "undoped_carriers_of_each_sign_per_cm3": {"600 K": 2000000000000000.0, "900 K": 1.2e+17}, "fermi_level_below_the_valence_band_top_eV": {"300 K": [-0.12, -0.06, 0.01, 0.19], "600 K": [-0.28, -0.16, -0.03, 0.18], "900 K": [-0.46, -0.28, -0.1, 0.16]}, "conductivity_mass_in_electron_masses": {"300 K": [0.73, 0.73, 0.75, 0.98], "600 K": [0.81, 0.81, 0.83, 1.0], "900 K": [0.91, 0.91, 0.93, 1.2]}, "seebeck_mass_in_electron_masses": {"300 K": [1.9, 1.9, 1.8, 1.1], "600 K": [1.6, 1.6, 1.5, 1.1], "900 K": [1.4, 1.4, 1.4, 1.1]}, "highest_power_factor_over_relaxation_time_1e10_W_per_m_K2_s": {"300 K": 13, "600 K": 23, "900 K": 31}, "doping_at_that_power_factor_per_cm3": {"300 K": 1e+20, "600 K": 2e+20, "900 K": 3e+20}, "seebeck_coefficient_at_that_power_factor_microvolt_per_K": {"300 K": 171, "600 K": 176, "900 K": 178}, "gap_of_these_bands_eV": 1.03}, "ground_state": {"method": "r²SCAN", "program": "dft", "energy_above_hull_meV_per_atom": 27, "magnetic_order": "none"}, "notes_on_the_results": {"notes": ["The undoped crystal's own electrons and holes change the coefficient by 10 μV/K or more up to 10¹⁸ per cm³ at 900 K, and the second set's often at heavier doping and lower temperature too. Those values hang on the gap, and on giving electrons and holes the same relaxation time. r²SCAN usually makes a gap too narrow. HSE06 gives these bands a gap of 1.78 eV.", "The bands have a gap of 1.03 eV, against a gap of 1.03 eV without spin–orbit coupling.", "Within 0.3 eV of their top, the valence bands have maxima at the zone-boundary point k = (1, 0, 0) (one valley). Here k is in the reciprocal axes of the conventional cell. Valleys with a barrier of under 15 meV between them count as one.", "The undoped values hang on the gap, and the coefficient above all on the assumption that electrons and holes have the same relaxation time. At 600 K they hold only for a perfect crystal, since a real one's defects can outnumber so few carriers. At 600 K the coefficient can be tens of μV/K off, since the sums count no state over 18 kT from the Fermi level. At 300 K the gap is too wide for the sums to give them.", "The values without an axis are for grains of all orientations side by side. In so low a symmetry the axes are the conductivity's principal ones, which are found anew at each doping and temperature. It can conduct under 5% as well along the third as it does at best, so the coefficient there is of little use, and a few carriers of the other sign can set it."], "on_the_method": {"known_error": "In our only tests with gaps over 1 eV in r²SCAN, on three oxides and TiCoSb, whose gaps reach 2.2 eV, it fell short of all 14 measured coefficients, typically by a third."}}, "run_times": {"this_property": ["r²SCAN+SOC single point with band energies, 3 runs (6 atoms, 72 k-points): from 21 s (bands at 94 k-points) to 37 s (bands at 209 k-points) on 16 vCPUs (AMD EPYC), summing to 83 s.", "r²SCAN+SOC single point with band energies (6 atoms, 72 k-points, bands at 14 k-points): 33 s on 4 vCPUs (AMD EPYC).", "BoltzTraP2, band interpolation and Boltzmann transport (6 atoms, 10 bands, 414 irreducible k-points): 33 s on 4 vCPUs (Intel Xeon).", "BoltzTraP2, band interpolation and search for valleys (6 atoms, 10 bands, 414 irreducible k-points): 24 s on 4 vCPUs (Intel Xeon).", "Together these used 28 vCPU-minutes."]}}